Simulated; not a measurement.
{"material": "amorphous B₀.₅Mg₀.₅O₀.₉₁N₀.₂₃ on 4H-SiC", "family": "amorphous insulators on GaN and silicon carbide", "design": {"channel": "4H-SiC", "host": "B", "guest": "Mg", "share": 0.5, "nitrogen": 0.2}, "what": "one cell of amorphous B₀.₅Mg₀.₅O₀.₉₁N₀.₂₃", "formula": "Mg32B32N14O59", "method": "Quenched from the melt with the learned potential PET-MAD, which also gave the vibrations, and relaxed with its cell in r²SCAN (our DFT code). The gap with vibrations is from one snapshot, so its difference from the gap at rest is noisy. A gap is at Γ. It passes over one filled level for every 20 anions, and up to as many empty ones that are spread over fewer than ten atoms. The optical permittivity is from r²SCAN in VASP.", "check_against_measurements": {"summary": "Barriers for holes were compared with 18 photoemission values from three groups, mostly of simple oxides on GaN. A change of insulator within one group's values was 0.63 eV off, against 1.03 eV for predicting no change, but among the metal oxides alone it was hardly better than predicting no change. Barriers for electrons failed the same check (1.6 eV off, no better than no change), and oxynitrides, the interface's own dipole and the other properties are unchecked.", "properties": {"barrier for holes": {"bar": "missed, with an error in a change of 0.63 eV, where 0.5 was allowed and predicting no change gives 1.03", "least_change_taken_as_resolved": "0.65 eV"}}, "failed": {"barrier for electrons": "an error in a change of 1.63 eV, against a bar of 0.50 and 1.60 for predicting no change"}}, "known_limit": "Against 12 measured cases on GaN and SiC, ten of this method's conduction edges were within about 0.8 eV, as often high as low. MgO's was about 3 eV too low, and that of an oxide of Al and Ti 1.5 eV too high. So a change in the barrier for electrons between insulators was no better than predicting none.", "caveats": ["By our own rule, a cell is partly crystallised if its cations' strongest Bragg peak is over half a perfect crystal's. Glassy ones have 0.15 to 0.4 of it, and some lie between.", "The hybrid's gaps of these glasses can miss those of real films by about 2 eV either way. Silica's is 9.9 eV against a measured 8.9 (Afanas'ev and Stesmans, 2000), and MgO's barriers on GaN are 2.3 eV for holes and 0.1 for electrons, against a measured 1.2 and 2.8 (Supardan and colleagues, 2019)."], "quench_ps": 14.4, "partly_crystallised": false, "density_g_cm3": 2.263, "optical_permittivity_zz": 2.544, "gap_ev": {"r2scan": 4.171, "hse06": 5.165, "dielectric_dependent_pbe0": 7.133, "dielectric_dependent_pbe0_with_vibrations": 6.913}, "cations": {"B": {"anions_around": 2.875, "median_bond_angstrom": 1.381}, "Mg": {"anions_around": 4.594, "median_bond_angstrom": 2.035}}, "largest_force_left_ev_angstrom": 0.032, "structure_from_learned_potential": {"lattice_angstrom": [[11.861, 0.0, 0.0], [0.0, 11.861, 0.0], [0.0, 0.0, 11.861]], "sites_fractional": [["Mg", 0.8188, 0.2875, 0.0957], ["Mg", 0.9665, 0.8708, 0.1061], ["B", 0.6767, 0.3355, 0.2769], ["O", 0.1834, 0.0543, 0.9904], ["Mg", 0.2065, 0.4664, 0.7856], ["B", 0.7891, 0.947, 0.5614], ["Mg", 0.5967, 0.3972, 0.032], ["O", 0.2993, 0.2513, 0.0843], ["N", 0.9105, 0.624, 0.6613], ["O", 0.3001, 0.0453, 0.7174], ["B", 0.827, 0.191, 0.3269], ["O", 0.9048, 0.9982, 0.5641], ["O", 0.4613, 0.1374, 0.3086], ["O", 0.4335, 0.3987, 0.0645], ["B", 0.2776, 0.8443, 0.4325], ["Mg", 0.1467, 0.9867, 0.3052], ["O", 0.6741, 0.3241, 0.1639], ["B", 0.9934, 0.1915, 0.1899], ["Mg", 0.432, 0.6487, 0.417], ["O", 0.1296, 0.3745, 0.6564], ["Mg", 0.956, 0.4126, 0.6532], ["B", 0.7237, 0.9256, 0.2149], ["N", 0.6967, 0.0062, 0.6006], ["Mg", 0.685, 0.1468, 0.4852], ["O", 0.1835, 0.6325, 0.7645], ["B", 0.2281, 0.2451, 0.4838], ["B", 0.7217, 0.3513, 0.6432], ["B", 0.3625, 0.487, 0.0195], ["O", 0.2911, 0.4544, 0.9382], ["Mg", 0.0917, 0.7038, 0.3594], ["O", 0.6235, 0.4093, 0.618], ["O", 0.9442, 0.2382, 0.8773], ["O", 0.7329, 0.2444, 0.6057], ["O", 0.3143, 0.9466, 0.4699], ["Mg", 0.6568, 0.5736, 0.2459], ["O", 0.8235, 0.0977, 0.812], ["O", 0.6905, 0.7321, 0.0392], ["O", 0.893, 0.3944, 0.9988], ["Mg", 0.5865, 0.4808, 0.4793], ["B", 0.5625, 0.6612, 0.81], ["O", 0.3197, 0.7506, 0.4895], ["Mg", 0.827, 0.7535, 0.9466], ["O", 0.1379, 0.5495, 0.3169], ["Mg", 0.5709, 0.7883, 0.1589], ["O", 0.0583, 0.5684, 0.1312], ["N", 0.4948, 0.6512, 0.2493], ["B", 0.8468, 0.1768, 0.8936], ["B", 0.605, 0.6668, 0.595], ["O", 0.2187, 0.7828, 0.9022], ["O", 0.8862, 0.9111, 0.9535], ["Mg", 0.6836, 0.7862, 0.4065], ["B", 0.4321, 0.618, 0.1632], ["O", 0.0332, 0.9739, 0.8222], ["O", 0.1574, 0.4052, 0.1762], ["O", 0.7969, 0.8419, 0.5156], ["B", 0.2472, 0.1323, 0.6652], ["B", 0.97, 0.3493, 0.921], ["B", 0.9947, 0.6665, 0.1449], ["O", 0.7683, 0.6901, 0.2923], ["B", 0.1188, 0.0632, 0.0833], ["Mg", 0.9794, 0.1081, 0.7399], ["B", 0.9802, 0.608, 0.5656], ["O", 0.4262, 0.4942, 0.4911], ["B", 0.1206, 0.506, 0.2127], ["O", 0.0322, 0.0386, 0.4085], ["N", 0.3748, 0.5965, 0.0686], ["O", 0.9851, 0.2417, 0.6385], ["B", 0.3987, 0.2865, 0.037], ["N", 0.631, 0.8939, 0.2823], ["O", 0.504, 0.94, 0.6573], ["B", 0.936, 0.0499, 0.4591], ["O", 0.801, 0.4034, 0.7076], ["O", 0.2435, 0.5366, 0.5478], ["B", 0.5309, 0.2472, 0.8779], ["B", 0.3734, 0.0936, 0.2465], ["O", 0.1958, 0.8337, 0.3522], ["Mg", 0.7367, 0.0139, 0.9751], ["B", 0.9512, 0.8979, 0.8497], ["O", 0.6566, 0.5404, 0.0821], ["N", 0.9258, 0.8049, 0.776], ["O", 0.1527, 0.1774, 0.7183], ["Mg", 0.2045, 0.683, 0.6031], ["O", 0.4784, 0.8384, 0.0367], ["N", 0.0663, 0.4105, 0.8903], ["O", 0.7199, 0.2415, 0.3422], ["O", 0.8422, 0.1129, 0.4128], ["B", 0.3456, 0.4894, 0.5751], ["Mg", 0.3426, 0.0893, 0.0148], ["B", 0.0916, 0.2685, 0.6685], ["O", 0.5858, 0.9703, 0.9171], ["O", 0.0854, 0.9715, 0.147], ["O", 0.4619, 0.7, 0.8327], ["O", 0.3621, 0.446, 0.6815], ["Mg", 0.7576, 0.5551, 0.7507], ["B", 0.6573, 0.6267, 0.007], ["O", 0.549, 0.1827, 0.78], ["N", 0.0842, 0.1761, 0.1286], ["Mg", 0.9816, 0.5434, 0.9662], ["Mg", 0.2041, 0.9489, 0.8561], ["Mg", 0.135, 0.4594, 0.4583], ["Mg", 0.3883, 0.091, 0.4511], ["O", 0.3873, 0.9617, 0.9109], ["O", 0.8717, 0.6204, 0.8577], ["Mg", 0.6979, 0.1332, 0.7188], ["Mg", 0.5044, 0.3874, 0.7259], ["Mg", 0.4682, 0.0372, 0.7905], ["O", 0.9883, 0.5055, 0.5148], ["O", 0.9558, 0.7051, 0.0428], ["O", 0.0484, 0.7008, 0.5249], ["Mg", 0.5606, 0.0376, 0.215], ["O", 0.2654, 0.1079, 0.2888], ["Mg", 0.3672, 0.7359, 0.9602], ["O", 0.1888, 0.3068, 0.4047], ["Mg", 0.938, 0.8085, 0.6022], ["Mg", 0.3465, 0.8982, 0.6281], ["O", 0.5758, 0.3555, 0.8726], ["B", 0.8533, 0.7558, 0.2536], ["B", 0.2087, 0.74, 0.7962], ["O", 0.6327, 0.6027, 0.894], ["N", 0.9711, 0.7272, 0.2444], ["O", 0.2264, 0.8172, 0.7064], ["Mg", 0.2108, 0.2586, 0.2314], ["O", 0.535, 0.0817, 0.5174], ["N", 0.5945, 0.661, 0.4839], ["B", 0.4894, 0.921, 0.9583], ["O", 0.4019, 0.0318, 0.1549], ["B", 0.5746, 0.9999, 0.5894], ["N", 0.4594, 0.2117, 0.967], ["B", 0.9122, 0.686, 0.7653], ["O", 0.7781, 0.179, 0.9835], ["N", 0.6227, 0.6556, 0.7044], ["N", 0.8973, 0.2218, 0.2375], ["O", 0.6483, 0.4304, 0.3339], ["O", 0.7139, 0.0142, 0.1398], ["N", 0.2789, 0.1786, 0.5558], ["O", 0.8304, 0.8673, 0.2121], ["Mg", 0.173, 0.3557, 0.0146]]}, "structure_after_r2scan": {"lattice_angstrom": [[11.777, -0.058, 0.075], [-0.058, 12.23, -0.038], [0.075, -0.038, 11.532]], "sites_fractional": [["Mg", 0.8218, 0.2991, 0.1038], ["Mg", 0.9692, 0.8605, 0.1023], ["B", 0.6767, 0.345, 0.2855], ["O", 0.1777, 0.0599, 0.9813], ["Mg", 0.2166, 0.4761, 0.7652], ["B", 0.787, 0.9521, 0.5528], ["Mg", 0.5975, 0.3896, 0.0319], ["O", 0.2877, 0.2605, 0.0628], ["N", 0.8838, 0.6433, 0.6379], ["O", 0.2941, 0.0306, 0.7152], ["B", 0.8235, 0.2044, 0.3339], ["O", 0.9056, 0.9894, 0.541], ["O", 0.4739, 0.1163, 0.315], ["O", 0.4302, 0.3998, 0.0449], ["B", 0.2745, 0.8366, 0.4247], ["Mg", 0.1433, 0.9982, 0.2966], ["O", 0.6718, 0.3312, 0.1695], ["B", 0.9901, 0.1875, 0.2021], ["Mg", 0.4267, 0.6413, 0.4094], ["O", 0.1504, 0.3546, 0.6418], ["Mg", 0.9781, 0.4014, 0.6846], ["B", 0.7308, 0.9181, 0.2154], ["N", 0.7049, 0.0212, 0.5997], ["Mg", 0.6713, 0.1582, 0.489], ["O", 0.1683, 0.6343, 0.7663], ["B", 0.2318, 0.2343, 0.4802], ["B", 0.7291, 0.3647, 0.654], ["B", 0.3578, 0.4874, 0.0102], ["O", 0.2837, 0.4611, 0.9266], ["Mg", 0.1092, 0.7022, 0.3559], ["O", 0.6439, 0.4443, 0.6385], ["O", 0.951, 0.2395, 0.9025], ["O", 0.7194, 0.2641, 0.6067], ["O", 0.3388, 0.9164, 0.4761], ["Mg", 0.6617, 0.5709, 0.238], ["O", 0.8385, 0.098, 0.8305], ["O", 0.6675, 0.718, 0.016], ["O", 0.8907, 0.4044, 0.9999], ["Mg", 0.5911, 0.4926, 0.4891], ["B", 0.5431, 0.6712, 0.8087], ["O", 0.2914, 0.7267, 0.4532], ["Mg", 0.8167, 0.7497, 0.9438], ["O", 0.1369, 0.5409, 0.3188], ["Mg", 0.5668, 0.7798, 0.1503], ["O", 0.0618, 0.5662, 0.1258], ["N", 0.4993, 0.642, 0.2431], ["B", 0.8507, 0.1784, 0.9134], ["B", 0.5984, 0.6826, 0.6003], ["O", 0.2062, 0.7828, 0.9045], ["O", 0.8805, 0.9014, 0.954], ["Mg", 0.6755, 0.7834, 0.4007], ["B", 0.4313, 0.6103, 0.1592], ["O", 0.0349, 0.9644, 0.8263], ["O", 0.147, 0.4006, 0.1703], ["O", 0.7791, 0.8473, 0.5132], ["B", 0.249, 0.1187, 0.6649], ["B", 0.9638, 0.3566, 0.9201], ["B", 0.995, 0.6589, 0.1421], ["O", 0.7694, 0.6853, 0.2911], ["B", 0.1141, 0.0589, 0.0795], ["Mg", 0.0061, 0.1146, 0.7822], ["B", 0.976, 0.6085, 0.5666], ["O", 0.4284, 0.4926, 0.4869], ["B", 0.1173, 0.5008, 0.2107], ["O", 0.0278, 0.0643, 0.391], ["N", 0.367, 0.5912, 0.0661], ["O", 0.9928, 0.2345, 0.663], ["B", 0.3892, 0.2922, 0.0119], ["N", 0.6294, 0.8833, 0.2698], ["O", 0.5204, 0.9387, 0.6734], ["B", 0.9313, 0.0589, 0.4476], ["O", 0.817, 0.4028, 0.7183], ["O", 0.2491, 0.5315, 0.5666], ["B", 0.5462, 0.2408, 0.8688], ["B", 0.3848, 0.0952, 0.2418], ["O", 0.1866, 0.8537, 0.3513], ["Mg", 0.7415, 0.016, 0.9816], ["B", 0.9478, 0.8922, 0.8464], ["O", 0.658, 0.5322, 0.0703], ["N", 0.9204, 0.8067, 0.7665], ["O", 0.1655, 0.174, 0.7304], ["Mg", 0.1995, 0.6796, 0.5975], ["O", 0.4494, 0.8331, 0.0529], ["N", 0.0526, 0.4165, 0.866], ["O", 0.7166, 0.2545, 0.3511], ["O", 0.8348, 0.1237, 0.4157], ["B", 0.3577, 0.4939, 0.5823], ["Mg", 0.3359, 0.1015, 0.0], ["B", 0.1047, 0.2573, 0.6726], ["O", 0.5803, 0.9621, 0.9582], ["O", 0.0864, 0.9636, 0.1368], ["O", 0.4459, 0.7198, 0.8271], ["O", 0.3851, 0.4655, 0.6934], ["Mg", 0.7573, 0.5563, 0.7181], ["B", 0.6364, 0.612, 0.9931], ["O", 0.5915, 0.1596, 0.8006], ["N", 0.0795, 0.1614, 0.1393], ["Mg", 0.9706, 0.55, 0.9477], ["Mg", 0.2062, 0.9434, 0.8565], ["Mg", 0.1433, 0.4497, 0.4689], ["Mg", 0.3892, 0.0693, 0.4541], ["O", 0.3847, 0.9612, 0.9144], ["O", 0.8548, 0.625, 0.8436], ["Mg", 0.7328, 0.1448, 0.7154], ["Mg", 0.5283, 0.4533, 0.7689], ["Mg", 0.5011, 0.0283, 0.815], ["O", 0.0034, 0.5021, 0.5469], ["O", 0.9466, 0.6938, 0.0395], ["O", 0.047, 0.6951, 0.5196], ["Mg", 0.5685, 0.0273, 0.2037], ["O", 0.2744, 0.1087, 0.2826], ["Mg", 0.3505, 0.7319, 0.9658], ["O", 0.2014, 0.3023, 0.402], ["Mg", 0.9273, 0.8065, 0.5848], ["Mg", 0.3615, 0.8954, 0.6458], ["O", 0.5955, 0.3448, 0.8686], ["B", 0.8578, 0.7492, 0.2557], ["B", 0.2009, 0.7382, 0.7954], ["O", 0.5798, 0.5832, 0.8901], ["N", 0.9757, 0.7194, 0.2447], ["O", 0.2336, 0.8065, 0.7023], ["Mg", 0.2091, 0.2569, 0.223], ["O", 0.5285, 0.0845, 0.537], ["N", 0.5826, 0.6687, 0.488], ["B", 0.4733, 0.9171, 0.98], ["O", 0.4141, 0.0541, 0.1366], ["B", 0.5813, 0.007, 0.602], ["N", 0.4481, 0.2186, 0.9399], ["B", 0.8936, 0.6948, 0.7509], ["O", 0.7752, 0.1836, 0.0], ["N", 0.6207, 0.6713, 0.7128], ["N", 0.8986, 0.238, 0.2461], ["O", 0.6536, 0.4402, 0.3411], ["O", 0.7343, 0.0127, 0.1511], ["N", 0.2721, 0.1586, 0.5489], ["O", 0.8364, 0.858, 0.216], ["Mg", 0.1655, 0.3685, 0.0005]]}, "run_times": ["r²SCAN and HSE06 on the channel's crystal in our DFT code (8 atoms): 8 s on 16 vCPUs (Intel Xeon).", "melt, quench and vibrations of the glass with PET-MAD, 6 runs (137 atoms): 1,331 to 2,767 s each on 4 vCPUs (AMD EPYC, Intel Xeon).", "r²SCAN relaxation of the glass in our DFT code, 6 runs (137 atoms): 206 to 700 s each on 16 vCPUs (AMD EPYC, Intel Xeon).", "levels of the glass in our DFT code, once with HSE06 and twice with dielectric-dependent PBE0, 6 runs (137 atoms): 286 to 802 s each on 16 vCPUs (AMD EPYC, Intel Xeon).", "melt and quench of the insulator on the channel with PET-MAD, 10 runs (307 atoms): 1,260 to 2,042 s each on 16 vCPUs (AMD EPYC).", "r²SCAN relaxation of the stack in our DFT code, 10 runs (403 atoms): 172 to 356 s each on 16 vCPUs (AMD EPYC, Intel Xeon)."]}